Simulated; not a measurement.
{"formula": "La12Ga5Sn", "space_group": "Immm", "property": "Mössbauer parameters", "of": {"nucleus": "119Sn"}, "method": {"name": "r²SCAN", "program": "dft", "known_error": "In our tests its isomer shifts missed 27 measured ones by 0.12 mm/s on average, and its splittings were typically a quarter off, and too large for tin(II)."}, "notes": ["The parameters are for atoms at rest. Velocities are for the γ ray of 23.87 keV. The splitting has the sign of eQVzz, for the excited level's tabulated quadrupole moment Q of −132 mb (Stone, IAEA, INDC(NDS)-0833, 2021).", "The isomer shift is against CaSnO₃ or SnO₂, from the density at the nucleus by a straight line that is fitted to the measured shifts of 27 sites. How well it ranks similar crystals hasn't been tested.", "Spin–orbit coupling is left out, which can move the gradients at and beside Sn. In our tests it moved some heavy elements' by next to nothing, and Bi's in Bi₂Se₃ by over half."], "values": {"sites": {"Sn": {"isomer_shift_mm_per_s": 1.83, "quadrupole_splitting_mm_per_s": -0.77, "Vzz_1e21_V_per_m2": 9.25, "asymmetry": 0.19, "Vzz_axis": "along b"}}}, "structure": {"cell": {"a": 10.026, "b": 10.497, "c": 11.042}, "sites": [["La", "8l", 0, 0.1974, 0.227], ["La", "8m", 0.2948, 0, 0.323], ["La", "8n", 0.2721, 0.1746, 0], ["Ga", "2a", 0, 0, 0], ["Ga", "4g", 0, 0.3693, 0], ["Ga", "4j", 0.5, 0, 0.1168], ["Sn", "2c", 0.5, 0.5, 0]], "relaxed_in": "r²SCAN", "starting_structure": "a calculated one from the Alexandria database"}, "ground_state": {"method": "r²SCAN", "program": "dft", "energy_above_hull_meV_per_atom": 39, "magnetic_order": "none"}, "notes_on_the_results": {"notes": ["By Löwdin's projections, Sn's valence shell holds 1.45 s and 3.28 p electrons, of which the p orbital along the axis of Vzz holds 1.07 electrons, and the two across it 1.10 each on average. These counts move charge from anions to cations, so they compare only between sites with like neighbours, and to about 0.03 electron. In our tests an imbalance of under 0.2 electron followed the gradient poorly. In a few test crystals an s electron was worth about +3.6 mm/s of shift, and a p electron −0.4."]}, "run_times": {"this_property": ["r²SCAN single point with electric field gradients, 2 runs (18 atoms): 41 s (192 k-points) and 80 s (7×7×7 k-mesh) on 16 vCPUs (Intel Xeon).", "r²SCAN single point (18 atoms, 192 k-points): 71 s on 16 vCPUs (Intel Xeon).", "Together these used 51 vCPU-minutes."]}}